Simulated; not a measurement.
{"formula": "Ag2GaBS4", "space_group": "I-4", "property": "elastic stiffness", "method": {"name": "r²SCAN, from the stresses under strains of about 1% with the atoms relaxed, at 0 K", "program": "dft", "known_error": "In our tests of r²SCAN on semiconductors and insulators without moments, the bulk modulus was typically 6% from the measured one (167 crystals), and the shear modulus 4%, mostly too high (57)."}, "notes": ["The constants are the independent ones, in Voigt's notation, with x along a and y in the plane of a and b.", "The first three moduli are a polycrystal's, as Hill's means of Reuss's and Voigt's bounds, and they give the sound speeds and the Debye temperature. The hydrostatic bulk modulus is a single crystal's, in the limit of zero pressure. The minimum conductivity is Cahill's estimate of what vibrations alone would carry in the same solid fully disordered, at high temperature, and isn't the crystal's.", "An elastically stable crystal can still have unstable vibrations.", "The remaining notes are on the crystal's structure and ground state.", "r²SCAN puts Cu's and Ag's filled d levels too high, so such a compound's gap is typically 0.6 to 1.1 eV too narrow, and can close."], "values": {"bulk_modulus_GPa": 80.6, "shear_modulus_GPa": 21.6, "young_modulus_GPa": 59.4, "poisson_ratio": 0.38, "elastically_stable": true, "elastic_constants_GPa": {"C11": 112, "C12": 68.5, "C13": 68.7, "C33": 93.2, "C44": 19.4, "C66": 36.2, "C16": 0.4}, "density_g_per_cm3": 4.69, "hydrostatic_bulk_modulus_GPa": 80.2, "bulk_modulus_bounds_GPa": [80.2, 81.0], "shear_modulus_bounds_GPa": [20.7, 22.4], "universal_anisotropy_index": 0.44, "bulk_over_shear_modulus": 3.74, "young_moduli_along_x_y_z_GPa": [56.4, 56.4, 41.0], "linear_compressibilities_along_x_y_z_per_TPa": [3.31, 3.31, 5.85], "longitudinal_sound_speed_km_per_s": 4.83, "transverse_sound_speed_km_per_s": 2.14, "mean_sound_speed_km_per_s": 2.42, "debye_temperature_K": 271, "minimum_lattice_thermal_conductivity_W_per_m_K": 0.72}, "structure": {"cell": {"a": 5.611, "c": 9.543}, "sites": [["Ag", "2a", 0, 0, 0], ["Ag", "2c", 0, 0.5, 0.25], ["Ga", "2b", 0, 0, 0.5], ["B", "2d", 0, 0.5, 0.75], ["S", "8g", 0.1853, 0.2802, 0.637]], "relaxed_in": "r²SCAN", "starting_structure": "a calculated one from the Alexandria database"}, "ground_state": {"method": "r²SCAN", "program": "dft", "energy_above_hull_meV_per_atom": 20, "magnetic_order": "none"}, "run_times": {"this_property": ["r²SCAN relaxation in a fixed cell for the elastic constants, 2 runs (8 atoms, 5×5×5 k-mesh): 10 s (4 steps) and 22 s (6 steps) on 16 vCPUs (Intel Xeon).", "r²SCAN relaxation in a fixed cell for the elastic constants, 3 runs (8 atoms, 5×5×5 k-mesh): from 7 s (1 step) to 47 s (6 steps) on 4 vCPUs, summing to 71 s.", "Together these used 13 vCPU-minutes."]}}